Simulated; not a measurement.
{"formula": "BaBiAsO6", "space_group": "P312", "property": "relaxed structure and formation energy", "method": {"name": "r²SCAN", "program": "dft", "known_error": "On oxides and halides in our tests, it missed measured formation enthalpies by 0.07 eV per atom and volumes by 1% on average. Its competing phases and elements may have used any of our builds. Put on one zero, their energies agreed within 0.13 meV per atom in nine of ten, but about one magnetic run in fifty ended in another state."}, "notes": ["A learned potential took the relaxation's first steps, and DFT finished it. No distortion of lower symmetry was looked for, except any that an order of spins or orbitals brings, so the crystal may be unstable against one.", "The values with spin–orbit coupling rest on a further run, with no atom moved. All the others leave it out. In our tests on four compounds of Pb, formation energies lay 0.12 eV per atom below measured enthalpies on average without the coupling, and 0.03 below with it.", "The hull is built from a list of measured and predicted phases of these elements, in the same method. Most of those were relaxed by a learned potential and then loosely by DFT, which in a few left the potential's cell as it was.", "Without spin–orbit coupling, which lowers free atoms of Tl, Pb, Bi and Po, the cohesive energy is too high.", "Our list of phases has no other structure of this formula, so none was compared.", "The gap in r²SCAN is typically 20 to 30% too narrow, by our tests."], "values": {"formation_energy_eV_per_atom": -1.679, "energy_above_hull_meV_per_atom": 106, "cohesive_energy_eV_per_atom": 4.37, "band_gap_eV": 2.21, "gap_is_direct": false, "least_direct_gap_eV": 2.3, "density_g_per_cm3": 6.15, "volume_Å3_per_atom": 15.51, "magnetic_order": "none", "formation_energy_with_spin_orbit_eV_per_atom": -1.629, "band_gap_with_spin_orbit_eV": 2.24, "least_direct_gap_with_spin_orbit_eV": 2.32, "dimensions_of_bonding": 3, "is_polar": false, "nearest_neighbours_Å": {"As–O": 1.86, "Bi–O": 2.11, "Ba–O": 2.71}, "neighbours": {"Ba": "6 O at 2.71 Å [BaO₆ octahedron, angles 81 to 104°]", "Bi": "6 O at 2.11 Å [BiO₆ octahedron, angles 74 to 98°]", "As": "6 O at 1.86 Å [AsO₆ octahedron, angles 86 to 98°]", "O": "1 As at 1.86 Å, 1 Bi at 2.11 Å (As–O–Bi 100°) and 1 Ba at 2.71 Å"}, "lowest_mixture_of_other_formulas": [{"formula": "Ba3(AsO4)2", "space_group": "R-3m", "share_of_atoms": 0.433, "formation_energy_eV_per_atom": -2.524, "structure_is_from": "the Materials Project"}, {"formula": "BaBi6O4(AsO4)4", "space_group": "P-1", "share_of_atoms": 0.344, "formation_energy_eV_per_atom": -1.575, "structure_is_by_analogy": true}, {"formula": "BiO2", "space_group": "C2/c", "share_of_atoms": 0.133, "formation_energy_eV_per_atom": -1.1, "structure_is_from": "the Materials Project"}, {"formula": "O2", "space_group": "C2/m", "share_of_atoms": 0.089, "formation_energy_eV_per_atom": -0.028, "structure_is_from": "the Materials Project"}], "energy_above_that_mixture_meV_per_atom": 106}, "structure": {"cell": {"a": 5.277, "c": 5.786}, "sites": [["Ba", "1a", 0, 0, 0], ["Bi", "1d", "1/3", "2/3", 0.5], ["As", "1f", "2/3", "1/3", 0.5], ["O", "6l", 0.4003, 0.0355, 0.6898]], "relaxed_in": "r²SCAN", "before_relaxation": {"source": "a calculated one from the Alexandria database", "space_group": "P312", "cell": {"a": 5.369, "c": 5.838}, "sites": [["Ba", "1a", 0, 0, 0], ["Bi", "1d", "1/3", "2/3", 0.5], ["As", "1f", "2/3", "1/3", 0.5], ["O", "6l", 0.4019, 0.0363, 0.6927]]}}, "notes_on_the_results": {"notes": ["Through its 6 O, Ba shares corners with 6 Bi and 6 As. Through its 6 O, Bi shares edges with 3 As, and corners with 6 Ba. Through its 6 O, As shares edges with 3 Bi, and corners with 6 Ba.", "The formation energy is relative to bcc Ba, rhombohedral Bi, black As (not its usual form) and O₂ molecules.", "No moments survive from a start with parallel spins.", "The band gap is indirect, from a point near k = (0.66, −0.32, 0.27) to Γ. The least direct gap lies at Γ. Here k is in the reciprocal axes of the conventional cell."]}, "run_times": {"relaxation_and_ground_state": ["The learned potential PET-MAD, first guess at the structure, which DFT may not use (9 atoms): 18 s on 4 vCPUs (AMD EPYC).", "r²SCAN single point, 3 runs (9 atoms): from 4 s (4×4×4 k-mesh) to 10 s (7×7×7 k-mesh) on 4 vCPUs (AMD EPYC), summing to 22 s.", "r²SCAN relaxation (9 atoms, 81 k-points, 5 steps): 9 s on 4 vCPUs (AMD EPYC).", "r²SCAN single point with band energies, 3 runs (9 atoms, 81 k-points): from 6 s (bands at 27 k-points) to 9 s (bands at 67 k-points) on 4 vCPUs (AMD EPYC), summing to 21 s.", "r²SCAN+SOC single point with band energies (9 atoms, 4×4×4 k-mesh, bands at 10 k-points): 9 s on 4 vCPUs (AMD EPYC).", "Together these used 5.3 vCPU-minutes."]}}